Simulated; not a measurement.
{"formula": "CoAs3", "space_group": "Im-3", "property": "the optical frequencies, with the atoms that move in each", "method": {"name": "lattice dynamics at Γ, starting from the crystal as relaxed in AM05", "program": "VASP 6.6.1", "run_in": "AM05", "as_run": ["VASP calculated the vibrations at Γ from displacements in AM05, for the relaxed crystal."], "in_general": "The harmonic frequencies at the zone centre of the primitive cell are calculated in the ground state's own method and magnetic order, for a metal or an insulator. They leave out the longitudinal shift, anharmonicity and the rest of the zone, so they can't show that a crystal is stable. Against 15 or more crystals' measurements, r²SCAN's and HSE06's highest frequency was typically 2 or 3% off, more if soft. Our DFT code gives the force constants, or VASP the forces on displaced atoms, from which our own scripts take them. The scripts impose the crystal's symmetry and the acoustic sum rule, and find the modes."}, "notes": ["VASP calculated the vibrations at Γ from displacements in AM05, for the relaxed crystal."], "values": {"lowest_optical_vibration_at_Γ_in_cm⁻¹": 118, "highest_vibration_at_Γ_without_the_longitudinal_shift_in_cm⁻¹": 326}, "structure": {"cell": {"a": 8.139}, "sites": [["Co", "8c", 0.25, 0.25, 0.25], ["As", "24g", 0, 0.1524, 0.3412]], "relaxed_in": "AM05", "starting_structure": "a measured one from the Crystallography Open Database"}, "notes_on_the_results": {"notes": ["Optical vibrations at Γ in cm⁻¹, each with the element that has the largest share of its kinetic energy: 118 (×3, 97% As), 124 (×3, 100% As), 159 (65% As), 163 (×3, 85% As), 167 (×3, 100% As), 183 (×2, 64% As), 196 (×2, 100% As), 207 (×3, 90% As), 215 (100% As), 219 (×3, 100% As), 241 (×3, 70% As), 255 (100% As), 258 (×3, 100% As), 262 (×2, 100% As), 293 (×3, 78% Co), 302 (65% Co), 309 (×3, 68% Co), 318 (×2, 64% Co), 326 (×3, 75% Co).", "Each element's frequency in cm⁻¹, if one of its atoms moved in every primitive cell, all in step, with the other atoms held, as a root mean square over sites and directions: Co 280 and As 207. The root mean square of all the frequencies at Γ, with the three acoustic ones as zero, is 227 cm⁻¹."]}, "run_times": {"this_calculation": ["VASP, AM05 forces in one displaced cell for Γ phonons, 5 runs (16 atoms, 7×7×7 k-mesh): 13 to 47 min each on 16 vCPUs, summing to 2.0 h."]}}